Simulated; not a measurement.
{"formula": "Cs2TlBr5", "space_group": "Pnma", "property": "surface energy and band edges", "of": {"face": "(1 0 1)", "termination": "2 Br, with Cs at 0.68 Å, TlBr (out of CsTlBr) at 1.01 Å, Cs (out of CsTlBr) at 1.35 Å, Br at 1.43 Å and 2 Br at 2.70 Å beneath it as cut"}, "method": {"name": "r²SCAN+rVV10 on a slab, with HSE06 for the band edges that are marked so", "program": "dft", "known_error": "In our tests on ten faces, ionisation energies were on average 0.4 eV off in HSE06 and 0.8 in r²SCAN, and up to 1.1 and 1.7 too low (MgO), and seven faces' affinities 0.3 and 0.4 eV off on average, and up to 0.9 and 1.2; the surface energy is untested."}, "notes": ["The band edges are the crystal's own, and leave out the face's states in the gap.", "The cut isn't flat, but goes round some atoms.", "The cut breaks 13.4 Cs–Br (3.59 to 4.27 Å) bonds per nm², for the two new faces together.", "The slab is bare and stoichiometric. A learned potential (PET-OMat) chose its cut and starting positions, from which r²SCAN+rVV10 relaxed it, with its middle held. A reconstruction may have been missed.", "The remaining notes are on the crystal's structure and ground state.", "The gap of a halide in r²SCAN+rVV10 is typically 25 to 35% too narrow, by our tests."], "structure": {"cell": {"a": 13.193, "b": 7.773, "c": 23.323}, "sites": [["Cs", "4c", 0.0346, 0.25, 0.2303], ["Cs", "4c", 0.2273, 0.25, 0.6877], ["Cs", "4c", 0.3799, 0.25, 0.4662], ["Cs", "4c", 0.3833, 0.25, 0.9015], ["Tl", "4c", 0.0565, 0.25, 0.8608], ["Tl", "4c", 0.3966, 0.25, 0.0889], ["Br", "4c", 0.0898, 0.25, 0.3848], ["Br", "4c", 0.1398, 0.25, 0.969], ["Br", "4c", 0.3047, 0.25, 0.1871], ["Br", "4c", 0.472, 0.25, 0.7555], ["Br", "8d", 0.0823, 0.5066, 0.1068], ["Br", "8d", 0.1348, 0.0347, 0.5356], ["Br", "8d", 0.1893, -0.0009, 0.8252]], "relaxed_in": "r²SCAN+rVV10", "starting_structure": "a measured one from the Crystallography Open Database", "slab": {"atoms": 128, "thickness_A": 23.0, "surface_cell": {"a": 7.77, "b": 26.8, "gamma": 90.0}}}, "values": {"surface_energy_J_per_m2": 0.21, "ionisation_energy_eV": 5.77, "electron_affinity_eV": 4.34, "ionisation_energy_hse06_eV": 6.13, "electron_affinity_hse06_eV": 4.07, "gap_at_face_eV": 0.58, "filled_surface_states_above_valence_top_eV": 0.68, "empty_surface_states_below_conduction_bottom_eV": 0.16, "tensile_surface_stress_averaged_over_directions_N_per_m": 0.0, "outer_atoms_move_out_from_slab_middle_A": {"Br": 0.01}}, "ground_state": {"method": "r²SCAN+rVV10", "program": "dft", "energy_above_hull_meV_per_atom": 5, "magnetic_order": "none"}, "notes_on_the_results": {"notes": ["The values leave out spin–orbit coupling, which takes the crystal's gap from 1.43 to 1.38 eV, and can move both band edges.", "Another cut of this face gives 0.22 J/m²."]}, "run_times": {"this_property": ["The learned potential PET-OMat, first guess at the structure, which DFT may not use (64 atoms): 9 s on 4 vCPUs (Intel Xeon).", "The learned potential PET-OMat, screening and relaxations of candidate slabs, 4 runs: from 2.9 min (at most 128 atoms, 1 face) to 23 min (at most 128 atoms, 13 faces) on 16 vCPUs, summing to 37 min.", "r²SCAN+rVV10 relaxation in a fixed cell, 10 runs (cell with vacuum): from 55 s (64 atoms, 3 k-points, 7 steps) to 9.4 min (128 atoms, 10 k-points, 7 steps) on 16 vCPUs, summing to 30 min.", "r²SCAN+rVV10 single point, 15 runs: from 31 s (64 atoms, 2 k-points, cell with vacuum) to 9.4 min (128 atoms, 21 k-points, cell with vacuum) on 16 vCPUs, summing to 34 min.", "r²SCAN+rVV10 single point, 3 runs (64 atoms): from 25 s (12 k-points) to 37 s (24 k-points) on 16 vCPUs (AMD EPYC), summing to 95 s.", "r²SCAN+rVV10 single point (64 atoms, 6 k-points): 38 s on 4 vCPUs (Intel Xeon 6975P-C).", "r²SCAN+rVV10 single point with band energies, 7 runs: from 16 s (64 atoms, 6 k-points, bands at 1 k-point) to 15 min (128 atoms, 3 k-points, bands at 10 k-points, cell with vacuum) on 16 vCPUs, summing to 41 min.", "HSE06 single point (64 atoms, 4 k-points): 82 s on 32 vCPUs (AMD EPYC).", "HSE06 single point, 5 runs (64 atoms, cell with vacuum): from 2.6 min to 10 min (both of those: 2 k-points) on 16 vCPUs (Intel Xeon), summing to 25 min.", "r²SCAN+rVV10 relaxation in a fixed cell (64 atoms, 3 k-points, cell with vacuum, 7 steps): 6 s on one H100 GPU.", "Together these used 46 vCPU-hours and 6 s of an H100.", "These runs were for 5 cuts of its faces together."]}}